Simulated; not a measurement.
{"material": "amorphous Sb₅₄Te₄₆", "family": "selector and phase-change alloys", "design": {"base": "Te", "second": "Sb", "second_percent": 54, "third": null, "third_percent": 0, "fourth": null, "fourth_percent": 0}, "nominal_atomic_percent": {"Sb": 54.0, "Te": 46.0}, "method": "One cell of this glass, which learned potentials quenched from the melt and DFT then relaxed. One cell's values scatter about the glass's. The melts were cooled under a load, which was chosen to bring six trial glasses near their measured densities. So fast a quench leaves more disorder than a real glass has, and the composition may really crystallise or unmix. The cells were relaxed in r²SCAN+rVV10 at one k-point, without spin, first by VASP and then more tightly by our DFT code, which moved this cell's atoms by up to 0.11 Å. The density, the neighbours, the spectrum and HSE06's levels are our DFT code's, of the cells as it left them. The moduli, the formation energy and any dielectric constant are VASP's, of the cells as VASP had left them. A cell counts as relaxed if no force is over 0.15 eV/Å. A learned potential proposes how the ions follow a strain or a field, and directions in which it slides are pinned. That can leave one cell's modulus a fifth too high. The moduli are Voigt's averages, an upper bound. Neighbours are counted within 0.4 Å of the sum of their covalent radii but not across four-membered rings, and their means are over the atoms. The mean bond length averages each kind of bond's median. The formation energy is from the elements' crystals and molecules, whose runs had their own cutoff and k-meshes, with no correction. The electrons' responses are plain r²SCAN's. The spectrum is our DFT code's, of independent electrons on a 2×2×2 mesh, with the empty bands raised by HSE06's shift. Tauc's line is fitted where α is 100,000 to 400,000 per cm. The index is at 1550 nm, from that spectrum alone. The index leaves out the defects' absorption, below the Tauc gap or under 0.25 eV in r²SCAN. A nearly gapless cell's index can be a fifth from the others'. In plain r²SCAN this cell's gap is 0.30 eV at Γ, but 0.10 eV on the spectrum's mesh, so a gap at Γ overstates its band gap.", "check_against_measurements": {"summary": "Against measurements on chalcogenide films and glasses, this method's mean error, and its root-mean-square error in a change, were: density 3% low and 4% (32 cases, and 1 with no value); Young's modulus 14% low and 20% (32 cases); index 7% high and 11% (18 cases); dielectric constant κ 4% high and 24% (8 cases, and 2 with no value); Tauc gap 22% low and 29% (27 cases). Over amorphous materials of all sorts, they were 1% high and 2% for 50 bond lengths, and 1% high and 13% for 53 coordination numbers. Between like materials the Tauc gap did no better than predicting no change. There were too few cases to judge dielectric constant κ. No formation energy or thermal conductivity was compared. The check didn't have our DFT code's relaxation, spectra and levels, so the errors with those are untested.", "properties": {"density": {"bar": "met", "least_change_taken_as_resolved": "10%"}, "Young's modulus": {"bar": "missed, with an error in a change of 20%, against a bar of 13% and 44% for predicting no change", "least_change_taken_as_resolved": "22%"}, "refractive index": {"bar": "missed, with an error in a change of 11%, against a bar of 3.5% and 22% for predicting no change", "least_change_taken_as_resolved": "13%"}, "mean bond length": {"bar": "missed, with an error in a change of 2.7% among films, against a bar of 2% and 22% for predicting no change", "least_change_taken_as_resolved": "4%"}, "mean coordination number": {"bar": "missed, with an error in a change of 13% (15% among films), against a bar of 10% and 69% for predicting no change", "least_change_taken_as_resolved": "17%"}}, "failed": {"Tauc gap, between like materials": "an error in a change of 29%, against a bar of 9% and 24% for predicting no change"}}, "atoms_in_the_cell": {"Sb": 54, "Te": 46}, "density_g_per_cm3": 6.015, "mean_coordination": 2.74, "mean_bond_length_angstrom": 2.889, "formation_energy_ev_per_atom": 0.038, "refractive_index": 5.47, "tauc_gap_ev": 0.469, "hse06_gap_between_levels_at_gamma_ev": 0.437, "failures": ["It gave no response to a field. As VASP had left it, its gap in r²SCAN is under 0.25 eV, which is too narrow for a finite field.", "It gave no elastic constants. They came out unstable, which this method's noise can cause."], "structure_from_the_learned_potential": {"cubic_cell_side_angstrom": 14.844, "positions_angstrom": {"Sb": [[2.277, 2.211, 7.299], [1.462, 11.449, 5.312], [13.258, 11.951, 14.646], [9.952, 2.473, 14.498], [7.248, 0.2, 5.93], [6.789, 12.901, 2.231], [7.201, 9.095, 10.742], [7.652, 5.566, 8.364], [7.404, 0.019, 10.398], [12.019, 7.7, 8.958], [12.795, 5.299, 12.47], [5.383, 12.053, 12.78], [10.466, 11.677, 4.229], [8.118, 8.259, 4.368], [13.403, 1.449, 5.691], [0.206, 6.769, 0.839], [11.727, 4.585, 3.287], [3.813, 6.942, 0.336], [13.539, 1.139, 13.284], [14.75, 0.899, 1.656], [1.392, 8.88, 9.164], [12.162, 9.983, 11.023], [2.907, 13.214, 2.206], [4.599, 13.906, 6.379], [2.049, 9.255, 0.56], [0.662, 4.322, 14.199], [9.818, 11.535, 11.889], [9.089, 0.712, 8.108], [6.069, 4.969, 2.856], [5.58, 7.823, 2.605], [13.882, 6.772, 3.465], [3.635, 3.197, 12.153], [1.608, 14.704, 10.475], [8.866, 14.562, 3.499], [11.219, 14.706, 14.531], [11.469, 13.882, 8.623], [5.252, 6.839, 7.391], [5.3, 3.596, 9.821], [8.347, 5.579, 13.944], [1.32, 9.09, 3.414], [14.28, 9.749, 13.026], [11.799, 8.495, 2.324], [8.514, 12.06, 6.329], [3.714, 1.474, 4.899], [14.612, 5.019, 7.713], [6.357, 1.064, 14.29], [10.715, 2.297, 4.998], [13.723, 10.647, 6.45], [5.464, 8.596, 13.488], [6.738, 9.819, 6.412], [10.496, 3.468, 7.653], [3.706, 12.316, 9.268], [10.52, 5.997, 10.759], [12.729, 7.721, 14.306]], "Te": [[12.055, 5.754, 6.682], [0.403, 3.674, 5.211], [4.874, 0.44, 2.049], [12.93, 2.088, 8.454], [8.294, 2.081, 2.057], [10.537, 11.044, 14.598], [5.125, 11.736, 4.536], [2.854, 10.992, 11.656], [3.46, 7.49, 4.562], [5.928, 4.405, 0.04], [2.638, 2.808, 0.85], [10.145, 14.326, 11.454], [0.466, 7.698, 6.731], [4.635, 8.24, 9.761], [10.117, 8.249, 12.388], [1.195, 13.806, 14.841], [6.486, 11.895, 9.343], [7.859, 13.497, 14.319], [4.643, 10.925, 0.504], [12.186, 14.669, 2.363], [2.465, 5.804, 12.484], [10.169, 11.311, 8.491], [4.548, 0.972, 9.03], [1.026, 14.553, 3.982], [4.298, 14.644, 12.737], [13.87, 13.834, 11.487], [6.605, 6.297, 11.712], [0.94, 14.462, 7.708], [3.153, 4.725, 2.949], [3.214, 5.043, 8.185], [10.941, 9.016, 5.22], [3.176, 10.229, 7.284], [14.303, 6.767, 10.412], [9.54, 6.014, 2.242], [7.575, 2.572, 11.723], [12.355, 3.699, 0.659], [12.511, 13.262, 5.938], [8.645, 8.291, 8.358], [7.742, 8.131, 0.245], [8.456, 10.507, 2.488], [6.148, 2.796, 5.659], [11.688, 2.607, 11.725], [1.156, 2.64, 10.865], [13.609, 10.845, 2.426], [8.487, 5.53, 5.646], [14.472, 11.167, 9.179]]}}, "structure_relaxed_by_dft": {"cubic_cell_side_angstrom": 15.089, "positions_angstrom": {"Sb": [[2.508, 1.995, 7.482], [1.551, 11.706, 5.181], [13.317, 11.997, 15.009], [10.247, 2.594, 0.011], [7.548, 0.094, 6.048], [6.898, 13.112, 2.13], [6.957, 9.386, 10.843], [7.85, 5.766, 8.726], [7.73, 15.025, 10.654], [12.378, 7.946, 9.137], [13.262, 5.427, 12.457], [5.278, 12.498, 12.872], [10.55, 11.675, 4.186], [8.307, 8.202, 4.473], [13.892, 1.521, 5.955], [0.171, 6.88, 0.93], [11.513, 4.771, 3.534], [3.784, 7.201, 0.518], [13.712, 1.195, 13.541], [15.018, 0.922, 1.681], [1.309, 9.322, 9.119], [12.217, 10.13, 11.344], [2.889, 13.352, 2.232], [4.878, 14.062, 6.365], [1.968, 9.417, 0.8], [0.744, 4.456, 14.572], [9.901, 11.734, 12.167], [9.276, 0.875, 8.272], [6.254, 5.113, 2.769], [5.645, 7.993, 2.638], [13.915, 6.675, 3.479], [3.604, 3.317, 12.304], [1.579, 14.923, 10.86], [9.008, 14.655, 3.507], [11.448, 15.03, 14.942], [11.63, 14.208, 8.688], [5.456, 6.882, 7.552], [5.329, 3.686, 9.979], [8.271, 5.762, 14.062], [1.319, 9.114, 3.662], [14.354, 9.858, 13.309], [11.873, 8.434, 2.292], [8.699, 12.151, 6.374], [3.941, 1.41, 4.993], [15.055, 5.1, 7.82], [6.48, 1.132, 14.437], [11.185, 2.187, 5.168], [13.965, 11.11, 6.247], [5.273, 8.754, 13.625], [6.919, 9.915, 6.495], [10.867, 3.646, 7.642], [3.778, 12.581, 9.16], [10.884, 6.166, 10.898], [12.921, 7.666, 14.515]], "Te": [[12.5, 5.935, 6.912], [0.535, 3.796, 5.331], [4.96, 0.231, 2.033], [13.288, 2.226, 8.647], [8.501, 2.024, 2.269], [10.569, 11.224, 14.88], [5.456, 11.948, 4.56], [2.792, 11.43, 11.59], [3.644, 7.783, 4.679], [5.952, 4.522, 0.008], [2.756, 2.941, 0.994], [10.394, 14.484, 11.623], [0.652, 7.795, 6.808], [4.511, 8.351, 9.778], [10.303, 8.353, 12.585], [1.161, 13.981, 0.073], [6.536, 11.974, 9.37], [7.878, 13.77, 14.385], [4.6, 11.104, 0.246], [12.561, 14.805, 2.405], [2.411, 5.864, 12.705], [10.346, 11.636, 8.582], [4.708, 1.029, 9.187], [1.118, 14.795, 3.995], [4.202, 15.066, 13.105], [14.042, 14.139, 11.729], [6.518, 6.445, 11.828], [1.098, 14.638, 8.01], [3.345, 4.654, 3.088], [3.479, 4.922, 8.102], [11.033, 9.002, 5.192], [3.209, 10.485, 7.213], [14.705, 7.057, 10.486], [9.375, 6.098, 2.105], [7.669, 2.441, 12.001], [12.576, 3.855, 1.114], [12.59, 13.599, 5.938], [8.661, 8.527, 8.628], [7.668, 8.312, 0.028], [8.509, 10.458, 2.61], [6.422, 2.678, 5.698], [11.817, 2.82, 12.226], [1.155, 2.621, 11.075], [13.689, 10.754, 2.479], [8.749, 5.463, 6.029], [14.437, 11.411, 9.039]]}}, "structure_as_vasp_had_left_it": {"cubic_cell_side_angstrom": 15.093, "positions_angstrom": {"Sb": [[2.512, 2.045, 7.446], [1.545, 11.7, 5.153], [13.306, 11.994, 15.006], [10.275, 2.601, 15.079], [7.556, 0.101, 6.034], [6.904, 13.071, 2.107], [6.959, 9.435, 10.854], [7.854, 5.786, 8.766], [7.675, 15.047, 10.66], [12.388, 7.969, 9.132], [13.273, 5.449, 12.462], [5.262, 12.548, 12.884], [10.571, 11.698, 4.193], [8.308, 8.202, 4.472], [13.883, 1.487, 5.983], [0.122, 6.851, 0.907], [11.515, 4.751, 3.545], [3.792, 7.17, 0.492], [13.748, 1.195, 13.54], [15.036, 0.873, 1.655], [1.33, 9.347, 9.13], [12.227, 10.143, 11.333], [2.882, 13.292, 2.261], [4.878, 14.087, 6.357], [1.9, 9.332, 0.801], [0.747, 4.431, 14.544], [9.893, 11.744, 12.143], [9.247, 0.895, 8.285], [6.252, 5.12, 2.771], [5.644, 8.006, 2.633], [13.951, 6.644, 3.505], [3.634, 3.318, 12.316], [1.617, 14.931, 10.861], [9.014, 14.634, 3.491], [11.468, 15.025, 14.924], [11.614, 14.243, 8.724], [5.466, 6.902, 7.563], [5.373, 3.676, 9.993], [8.274, 5.769, 14.065], [1.283, 9.065, 3.683], [14.357, 9.837, 13.321], [11.893, 8.42, 2.352], [8.699, 12.166, 6.374], [3.96, 1.435, 4.961], [15.064, 5.098, 7.876], [6.484, 1.148, 14.485], [11.172, 2.181, 5.175], [13.963, 11.11, 6.253], [5.262, 8.778, 13.614], [6.928, 9.912, 6.504], [10.858, 3.653, 7.65], [3.778, 12.611, 9.125], [10.889, 6.169, 10.883], [12.864, 7.666, 14.513]], "Te": [[12.524, 5.927, 6.912], [0.58, 3.75, 5.399], [4.955, 0.183, 2.034], [13.283, 2.225, 8.676], [8.51, 2.001, 2.239], [10.55, 11.217, 14.865], [5.47, 11.956, 4.555], [2.768, 11.468, 11.561], [3.628, 7.728, 4.672], [5.952, 4.508, 0.004], [2.747, 2.924, 0.981], [10.378, 14.504, 11.62], [0.661, 7.788, 6.827], [4.512, 8.384, 9.784], [10.287, 8.362, 12.565], [1.147, 13.879, 0.085], [6.55, 12.007, 9.352], [7.864, 13.769, 14.355], [4.56, 11.133, 0.226], [12.559, 14.794, 2.399], [2.429, 5.882, 12.71], [10.354, 11.65, 8.588], [4.761, 1.019, 9.172], [1.126, 14.803, 4.006], [4.166, 0.029, 13.144], [14.073, 14.137, 11.725], [6.511, 6.473, 11.83], [1.115, 14.673, 7.994], [3.297, 4.717, 3.05], [3.493, 4.935, 8.144], [11.048, 9.011, 5.212], [3.214, 10.49, 7.187], [14.72, 7.097, 10.501], [9.347, 6.059, 2.115], [7.68, 2.459, 12.04], [12.606, 3.839, 1.127], [12.587, 13.601, 5.947], [8.673, 8.555, 8.633], [7.656, 8.321, 0.034], [8.552, 10.442, 2.6], [6.445, 2.699, 5.681], [11.836, 2.828, 12.235], [1.179, 2.633, 11.081], [13.68, 10.763, 2.491], [8.756, 5.472, 6.058], [14.444, 11.431, 9.048]]}}, "run_times": ["melt and quench on a learned NEP in LAMMPS, and an anneal on PET-MAD-S 1.6, 6 runs (100 atoms): 1,356 to 1,401 s each on 4 vCPUs (AMD EPYC).", "r²SCAN+rVV10 relaxation in our DFT code, 6 runs (100 atoms): 61 to 158 s each on 8 vCPUs (AMD EPYC).", "r²SCAN optical spectrum and HSE06 levels in our DFT code, 6 runs (100 atoms): 124 to 224 s each on 16 vCPUs (AMD EPYC)."]}